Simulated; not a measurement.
{"formula": "GaSi2Te6", "space_group": "C2/c", "property": "plasma frequency and Fermi velocity", "method": {"name": "r²SCAN+rVV10", "program": "The DFT code and BoltzTraP2 26.3.1", "known_error": "In our tests on 28 metals, its plasma frequencies missed the measured ones by 13% in the median and were mostly too high, most of all in the magnets Fe and FeSn, at 1.7 and 2.6 times the measured."}, "notes": ["BoltzTraP2 interpolated the bands from 788 irreducible k-points. The sums over the Fermi surface are at 300 K, without spin–orbit coupling. The plasma frequency is Drude's, unscreened. All electrons are taken to have one mean free path λ, which isn't calculated. Correlations that make electrons heavier are left out."], "structure": {"cell": {"a": 13.672, "b": 14.539, "c": 6.529, "beta": 115.57}, "sites": [["Ga", "4e", 0, 0.1977, 0.25], ["Si", "8f", 0.2075, 0.4212, 0.3312], ["Te", "8f", 0.0976, 0.0867, 0.607], ["Te", "8f", 0.1346, 0.2746, 0.1154], ["Te", "8f", 0.1423, 0.4256, 0.6364]], "relaxed_in": "r²SCAN+rVV10", "starting_structure": "a calculated one from the Alexandria database"}, "values": {"plasma_frequency_eV": 1.27, "rms_fermi_velocity_1e5_m_per_s": 2.21, "resistivity_times_mean_free_path_1e-16_ohm_m2": 71.3, "lowest_plasma_frequency_eV": 0.9, "highest_plasma_frequency_eV": 1.59, "resistivity_times_mean_free_path_along_best_axis_1e-16_ohm_m2": 47.9, "resistivity_times_mean_free_path_along_worst_axis_1e-16_ohm_m2": 129}, "ground_state": {"method": "r²SCAN+rVV10", "program": "dft", "energy_above_hull_meV_per_atom": 97, "magnetic_order": "none"}, "notes_on_the_results": {"notes": ["The plasma frequency is 1.59 eV at 19° from the normal to the bc plane, 1.23 along b and 0.90 at 19° from c, with a root mean square of 1.27. On their own k-mesh, these sums have 0.41 states per eV and atom at the Fermi level.", "The resistivity times λ is 47.9 × 10⁻¹⁶ Ω m² at 19° from the normal to the bc plane, 74.4 along b and 129 at 19° from c, with a harmonic mean of 71.3."]}, "run_times": {"this_property": ["r²SCAN+rVV10 single point with band energies, 7 runs (18 atoms, 80 k-points): from 22 s (bands at 46 k-points) to 89 s (bands at 788 k-points) on 16 vCPUs (AMD EPYC), summing to 6.2 min.", "BoltzTraP2, band interpolation and Boltzmann transport, 4 runs (18 atoms, 5 bands): from 2 s (46 irreducible k-points) to 4 s (788 irreducible k-points) on 4 vCPUs (Intel Xeon), summing to 10 s.", "Together these used 1.7 vCPU-hours."]}}